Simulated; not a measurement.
{"formula": "NaTlBeF4", "space_group": "P2_1/m", "property": "refractive index and optical absorption", "method": {"name": "r²SCAN+rVV10 by independent particles, moved to HSE06's gap, without excitons, local fields, phonons or spin–orbit coupling", "program": "dft", "known_error": "In our tests on 54 crystals with direct gaps over 1.2 eV, it missed the refractive index measured below the gap by 3% on average, while Abbe numbers were about a quarter too high, and absorption near the edge was often only half the measured."}, "notes": ["Local fields would lower the index and the absorption most for light polarised perpendicular to its layers. In our tests on four layered semiconductors, that index less the one within the layers was 0.2 to 0.6 too high, so a large birefringence may be half the real one, and a small one many times too small or of the wrong sign. If p, d or f levels of Tl form a band edge, spin–orbit coupling mixes them, which can shrink the spread between polarisations.", "The onsets share the error of HSE06's gap. In our tests on ten halides of Tl or Pb, HSE06 without spin–orbit coupling missed the measured gap by 0.3 eV on average, either way.", "In our tests on five halides of Tl or Pb, HSE06's gap with the coupling was 0.4 to 1.0 eV narrower than the measured one.", "Coordinates of k are in the reciprocal axes of the conventional cell.", "The remaining notes are on the crystal's structure and ground state.", "Without spin–orbit coupling, the gap in r²SCAN+rVV10 of a halide of Tl or Pb is typically about 10% too narrow.", "With spin–orbit coupling a gap in r²SCAN+rVV10 is usually too narrow, so it needn't be nearer the real one than the gap without."], "caution": "Some of these results are doubtful; see the notes after them.", "structure": {"cell": {"a": 4.958, "b": 5.361, "c": 7.309, "beta": 100.31}, "sites": [["Na", "2e", 0.1893, 0.25, 0.4777], ["Tl", "2e", 0.7889, 0.25, 0.885], ["Be", "2e", 0.6642, 0.25, 0.3147], ["F", "2e", 0.3721, 0.25, 0.2024], ["F", "2e", 0.6499, 0.25, 0.5273], ["F", "4f", 0.168, 0.5166, 0.718]], "relaxed_in": "r²SCAN+rVV10", "starting_structure": "a calculated one from the Alexandria database"}, "values": {"refractive_index_at_long_wavelengths": 1.62, "electronic_permittivity": 2.62, "refractive_index_at_589_nm": 1.64, "refractive_index_at_589_nm_by_polarisation": {"at 38° from a": 1.62, "at 49° from c": 1.64, "along b": 1.66}, "birefringence_at_long_wavelengths": 0.035, "birefringence_at_589_nm": 0.042, "abbe_number": 37, "onset_of_direct_absorption_at_1_per_μm_eV": 6.07, "onset_above_band_gap_eV": 0.15, "onset_of_direct_absorption_at_10_per_μm_eV": 6.15, "direct_absorption_at_589_nm_per_μm": 0, "efficiency_of_an_ideal_solar_cell_0.5_μm_thick_by_direct_absorption_percent": 0.0}, "ground_state": {"method": "r²SCAN+rVV10", "program": "dft", "energy_above_hull_meV_per_atom": 14, "magnetic_order": "none"}, "notes_on_the_results": {"notes": ["Every transition is moved up by 0.73 eV, which makes the least direct gap 6.07 eV, as in HSE06. The band gap in HSE06 is 5.91 eV, and without phonons nothing is absorbed between the two.", "The transition across r²SCAN+rVV10's least direct gap, at a point near k = (0.5, 0.38, −0.5), is allowed: its Kane energy 2|p|²/m is 1.95 eV, as a mean over polarisations.", "Some polarisation reaches 1 per μm at 6.07 eV, and at 6.28 eV all of them do, a spread of 0.22 eV. The first polarisation lies along b and the last at 4° from c, 90° apart.", "Up to 13 eV, the mean ε₂, smoothed by 0.1 eV, has peaks of 3.4 at 6.5 eV, 3.1 at 8.3 eV and 2.3 at 10.0 eV.", "Spin–orbit coupling, which is left out, narrows the least direct gap by 0.26 eV, and may move the onsets by as much."]}, "run_times": {"this_property": ["HSE06 single point with band energies (14 atoms, 30 k-points, bands at 9 k-points): 13 s on 16 vCPUs (Intel Xeon).", "r²SCAN+rVV10 single point with independent-particle optics (14 atoms, 90 k-points, 45-point k-mesh for the optics, 94 bands, k·p interpolation between the k-points): 63 s on 4 vCPUs (Intel Xeon).", "r²SCAN+rVV10 single point with independent-particle optics (14 atoms, 90 k-points, 1 k-point for the optics, 27 empty bands): 40 s on 4 vCPUs (Intel Xeon).", "Together these used 10 vCPU-minutes."]}}